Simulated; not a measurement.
{"formula": "Cr2V4O13", "space_group": "P2_1/c", "property": "effective masses", "method": {"name": "r²SCAN+U without spin–orbit coupling or phonons, as the bare bands' conductivity masses, averaged over each edge's carriers at 300 K", "program": "The DFT code and BoltzTraP2 26.3.1"}, "notes": ["A carrier's mass is the harmonic mean over directions.", "The distance to the next band is the least at one k-point, among the states within 0.1 eV of the edge.", "The moments are held in their order, which a real crystal may have lost at 300 K. Another order, even of nearly the same energy, can halve or double a heavy mass.", "Values are capped at 50 mₑ. A heavier mass is only rough, and the interpolation's noise can make it far too light.", "These masses can depend strongly on the U, and with the same U two codes differed by a quarter in one of our tests. Real carriers in such a crystal may hop as small polarons, which are left out.", "Coordinates of k are in the reciprocal axes of the conventional cell.", "The remaining notes are on the crystal's structure and ground state.", "In our tests on oxides, the gap in r²SCAN with a U missed measured ones by 0.5 eV on average, and was about as often too wide as too narrow.", "r²SCAN+U can choose the wrong magnetic order, or give one to a crystal that really has none."], "caution": "Some of these results are doubtful; see the notes after them.", "structure": {"cell": {"a": 8.292, "b": 9.323, "c": 14.516, "beta": 102.6}, "sites": [["Cr", "4e", 0.1896, 0.0012, 0.0156], ["Cr", "4e", 0.3127, 0.5012, 0.9921], ["V", "4e", 0.0347, 0.2106, 0.5936], ["V", "4e", 0.2464, 0.2231, 0.8293], ["V", "4e", 0.3585, 0.7388, 0.6746], ["V", "4e", 0.4575, 0.7067, 0.4081], ["O", "4e", 0.0067, 0.1144, 0.0472], ["O", "4e", 0.1131, 0.2244, 0.7171], ["O", "4e", 0.1501, 0.634, 0.9261], ["O", "4e", 0.1585, 0.1159, 0.5414], ["O", "4e", 0.1772, 0.1123, 0.9007], ["O", "4e", 0.2164, 0.6172, 0.6292], ["O", "4e", 0.2743, 0.1146, 0.3769], ["O", "4e", 0.3444, 0.6169, 0.1068], ["O", "4e", 0.3551, 0.616, 0.4751], ["O", "4e", 0.3423, 0.7103, 0.2895], ["O", "4e", 0.3574, 0.1325, 0.0855], ["O", "4e", 0.4436, 0.1615, 0.8168], ["O", "4e", 0.4897, 0.6163, 0.9514]], "relaxed_in": "r²SCAN+U (U = 1 eV on Cr and 1 eV on V)", "starting_structure": "a calculated one from the Materials Project"}, "values": {"electron_mass_mₑ": 17, "electron_masses_by_direction_mₑ": {"at 6° from the normal to the ab plane": 9.5, "along b": 27, "at 6° from a": 28}, "electron_density_of_states_mass_mₑ": 9.7, "effective_density_of_conduction_states_at_300_K_per_cm3": 7.5e+20, "conduction_bottom_at": "zone-boundary point k = (0.5, 0.5, 0)", "distance_to_the_next_conduction_band_of_its_spin_eV": 0.0, "hole_mass_mₑ": 9.9, "hole_masses_by_direction_mₑ": {"along a": 5.4, "along b": 8.6, "normal to the ab plane": "over 50"}, "hole_density_of_states_mass_mₑ": 8.9, "effective_density_of_valence_states_at_300_K_per_cm3": 6.7e+20, "valence_top_at": "zone-boundary point k = (0, 0, 0.5)", "distance_to_the_next_valence_band_of_its_spin_eV": 0.01}, "ground_state": {"method": "r²SCAN+U", "program": "dft", "energy_above_hull_meV_per_atom": 0, "magnetic_order": "antiferromagnetic"}, "notes_on_the_results": {"notes": ["Holes, whose edge lies at the zone-boundary point k = (0, 0, 0.5): 5.40 mₑ along a, 8.55 along b and 490 normal to the ab plane, with a harmonic mean of 9.87. Their density-of-states mass, with all bands and valleys, is 8.94 mₑ. At the edge's own wavevector, the next band of its spin lies 0.01 eV lower. Among the states within 0.1 eV of the edge, that vertical distance is no smaller."], "on_the_method": {"known_error": "We have no test on magnets or on bands as narrow as its electrons' and holes', whose masses depend strongly on the functional and the U, and whose real carriers often hop as small polarons."}}, "run_times": {"this_property": ["r²SCAN+U single point with band energies, 8 runs (76 atoms, 36 k-points, spin-polarised): from 93 s (bands at 2 k-points) to 8.2 min (bands at 160 k-points) on 16 vCPUs (AMD EPYC), summing to 45 min.", "BoltzTraP2, band interpolation and Boltzmann transport (76 atoms, 48 bands, 242 irreducible k-points): 8 s on 4 vCPUs (AMD EPYC).", "Together these used 12 vCPU-hours."]}}